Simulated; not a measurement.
{"formula": "Cs2RbF3", "space_group": "I4/mmm", "property": "lattice thermal conductivity", "of": {"temperature_K": 600}, "method": {"name": "the phonons' Boltzmann equation with three-phonon, four-phonon and isotope scattering, and wave-like tunnelling between branches, on forces from r²SCAN", "program": "The DFT code, phono3py 4.13 and FourPhonon 1.3, with our own scripts for the force constants", "known_error": "In our tests near 300 K, some in PBEsol, crystals that were too anharmonic for this method or had imaginary modes came out at 0.3 to 4 times the measured value."}, "notes": ["Cs and Rb are ordered here on sites with like surroundings, over which a real sample may mix them at random. The conductivity is the ordered model's. Scattering by disorder is left out, so the disordered alloy's may be several times lower, above all where it mixes unlike masses.", "An element's sites are numbered in the order in which the structure lists them.", "Wavevectors q are in the reciprocal axes of the conventional cell.", "The remaining notes are on the crystal's structure and ground state.", "The gap of a halide in r²SCAN is typically 25 to 35% too narrow, by our tests."], "caution": "Some of these results are doubtful; see the notes after them.", "values": {"conductivity_W_per_m_K": null}, "structure": {"cell": {"a": 4.175, "c": 17.682}, "sites": [["Cs", "4e", 0, 0, 0.3346], ["Rb", "2a", 0, 0, 0], ["F", "2b", 0, 0, 0.5], ["F", "4e", 0, 0, 0.1591]], "relaxed_in": "r²SCAN", "starting_structure": "a calculated one, made by putting other elements into a structure from the Materials Project or the Crystallography Open Database and relaxing it with the learned potential PET-OMat"}, "ground_state": {"method": "r²SCAN", "program": "dft", "energy_above_hull_meV_per_atom": 10, "magnetic_order": "none"}, "notes_on_the_results": {"notes": ["The conductivity isn't settled, since in displacements as large as thermal motion's at 600 K the cubic forces are 48.1% of the harmonic ones, and we trust force constants of the lattice at rest only up to 30%. The fitted force constants give no imaginary phonon.", "Its phonons' widths are on average 43.8% of their frequencies, counting none as over 100%, where we trust this perturbation theory only up to 8%. Without four-phonon scattering, whose calculated rates are unsure once they are so high, the mean width would be 20.2%. The solution itself came to 0.58 W/(m K), as a mean over directions. That and the figures below may be far off, and count as no values. In our tests, crystals that were too anharmonic mostly came out at 0.4 to 0.9 times their measured conductivities, but CuI at 4 times. The force constants were fitted to the forces in 108 randomly displaced supercells, with Born charges found by perturbation theory with r²SCAN.", "By direction, the solution came to 0.60 W/(m K) in the plane of a and b, and 0.53 along c.", "The heat capacity is 1.60 MJ/(m³ K). In displacements as large as classical thermal motion's, the cubic forces are 48% of the harmonic ones. The strongest bonds set that figure, which says little of a loosely held atom. Over all the modes, most of which carry little heat, the phonons' widths are on average 43.8% of their frequencies, and would be 20.2% without four-phonon scattering. Four-phonon collisions make 33% of the scattering of those that carry the heat.", "Half of the heat is carried by phonons below 27 cm⁻¹, and nine tenths below 65, in a spectrum that reaches 261. Half is carried by free paths of over 6.1 nm, in modes that hold 1.1% of the heat capacity. Half is carried by phonons that are faster than 1.3 km/s, and half by those that live longer than 3.8 ps. These medians follow whichever modes still carry the heat, so more scattering can raise them.", "By frequency, in steps of 10 cm⁻¹ from zero, the shares of the heat are 14, 21, 21, 15, 12, 6, 4, 2 and 1%, with 5% above 90. By branch, counted from the lowest at each wavevector, the first 6 carry 42, 20, 16, 3, 4 and 4%, and the other 12 together 11%.", "These are the 8 modes with the largest shares of the heat on this mesh of 1,734 wavevectors, each with its number of equivalent wavevectors, its frequency, speed and lifetime, and their joint share: branch 1 at q = (1/17, 0, 0), ×4, 6 cm⁻¹, 1.3 km/s, 110 ps, 4.8%; branch 3 at q = (1/17, 0, 0), ×4, 14 cm⁻¹, 3.0 km/s, 13 ps, 3.0%; branch 3 at q = (1/17, 0, 1/3), ×8, 23 cm⁻¹, 3.0 km/s, 5.5 ps, 2.9%; branch 1 at q = (1/17, 1/17, 1/3), ×8, 11 cm⁻¹, 1.3 km/s, 32 ps, 2.5%; branch 1 at q = (1/17, 1/17, 0), ×4, 8 cm⁻¹, 1.2 km/s, 72 ps, 2.4%; branch 2 at q = (0, 0, 1/3), ×2, 8 cm⁻¹, 1.2 km/s, 77 ps, 2.1%; branch 1 at q = (0, 0, 1/3), ×2, 8 cm⁻¹, 1.2 km/s, 77 ps, 2.1%; branch 1 at q = (2/17, 1/17, 0), ×8, 13 cm⁻¹, 1.2 km/s, 30 ps, 1.8%. The modes nearest Γ also stand for the longer waves that the mesh misses, so their shares, and those of the lowest frequencies, depend on the mesh. The four-phonon rates are sampled at random, so the lifetime and share of a mode that is scattered mostly that way can be far off.", "It would be 38% higher without four-phonon scattering, the same with one isotope of each element, and the same by relaxation times. Tunnelling between modes gives 34% of it, or 0.19 W/(m K), which is left out of the shares of the heat above. Our own correction for the longest sound waves, which phono3py's mesh samples poorly, gives 7% of the conductivity. In grains of 100 nm, whose walls scatter every phonon, it is 0.52 W/(m K), or 90% as much. That includes 0.19 W/(m K) of tunnelling, which was calculated again with the walls' scattering added to the modes' widths. Of the heat in those grains, tunnelling aside, half is carried below 31 cm⁻¹ and nine tenths below 69, and the lowest three branches carry 74%. With tunnelling, the conductivity within such a grain is 0.54 W/(m K) along a, 0.54 along b and 0.48 along c. Tunnelling isn't calculated again for the mean values without four-phonon scattering and with one isotope of each element, but is held at 0.19 W/(m K).", "By the fitted force constants, the lowest optical mode at Γ is 35 cm⁻¹, moving the atoms mostly perpendicular to c, with 88% of its kinetic energy on Cs and 12% on F (12% on F2); and the lowest mode of the waves that double the cell, at the zone-boundary point q = (0, 0, 1), is 21 cm⁻¹, moving the atoms mostly perpendicular to c, with 88% of its kinetic energy on Cs and 12% on F (12% on F2). Under 40 cm⁻¹ the fit can be off by tens of cm⁻¹, and can hide a weak instability. A mode can be low because its atoms are heavy, so these shares needn't show which atom is held most loosely.", "At 600 K its phonons are strongly damped. Heat then also shifts their frequencies, which is left out, and can change the value by a third or more.", "A separate calculation of its harmonic spectrum, by frozen waves, found no imaginary mode at its own wavevectors."]}, "run_times": {"this_property": ["Drawing of randomly displaced supercells: 1 s on 4 vCPUs (AMD EPYC).", "r²SCAN single point, 112 runs: from 3 s (18 atoms, 6 k-points) to 11 s (30 atoms, 8 k-points) on 4 vCPUs (AMD EPYC), summing to 13 min.", "r²SCAN DFPT permittivity and Born charges with their ground state (6 atoms, 64 k-points, further k-points of its own for the field's response): 8 s on 4 vCPUs (AMD EPYC).", "phono3py and FourPhonon, phonon Boltzmann transport with three-phonon scattering and randomly sampled four-phonon processes, after a fit of force constants to given forces (6 atoms, 1,734 three-phonon q-points): 3.4 min on 16 vCPUs (AMD EPYC).", "Together these used 1.8 vCPU-hours."]}}